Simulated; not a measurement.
{"material": "amorphous Ta₁O₁.₅₂N₀.₆₅ on monolayer WS₂", "family": "amorphous insulators on monolayer channels", "design": {"channel": "WS2", "host": "Ta", "guest": null, "share": 0.1, "nitrogen": 0.3}, "what": "one periodic stack of amorphous Ta₁O₁.₅₂N₀.₆₅ and monolayer WS₂, with two interfaces", "formula": "Ta35W12H8N23O57S24", "method": "A stack is periodic, with one perfect trigonal prismatic sheet of 12 formula units between the two faces of a film of the insulator. The film was melted and quenched alone by the learned potential PET-MAD, with every mass set to 25 u, and four hydrogens on each face, which extra anions balance (two H₂O in an oxide). Restraints kept it within 21 Å, the anions apart, and each hydrogen on an anion near its face. That potential, with D3's dispersion, laid the sheet on the film and set the stack's height. Then r²SCAN+rVV10 relaxed its atoms for up to about eight steps at Γ, and r²SCAN at one other k-point lined up the sheet and the film's middle by the potentials at their atoms. The insulator's edges are medians over 6 cells of the glass alone, which PET-MAD quenched and r²SCAN relaxed. They are from PBE0 with 1/ε∞ of exact exchange, in one snapshot of PET-MAD's zero-point and 300 K vibrations. The sheet is cut from the 2H crystal, as r²SCAN+rVV10 relaxes that. Its edges are the free sheet's in HSE06, each moved as spin–orbit coupling moves r²SCAN's. The code is our DFT code, but for the crystal, the spin–orbit shifts and the glass's ε∞, which are VASP's.", "check_against_measurements": {"summary": "This method failed its check, against 20 barriers for holes by photoemission on MoS₂ and WS₂ of one or more layers. A change of insulator was 1.31 eV off (root mean square), where 0.5 was allowed and predicting no change gives 1.28. The values were 1.0 eV off, and the worst, one each of TiO₂ and ZnO, 2.5 eV. Three changes of channel on silica were 0.95 eV off, against 0.57. Six conduction edges by internal photoemission were from 0.4 eV too low to 1.4 eV too high. These figures are from before hydrogen was tethered to the anions in the melt. The channel's gap, which the barrier for electrons subtracts, is unchecked, as are the density, the permittivity and the bonds.", "properties": {}}, "caveats": ["The barriers rest on the dipoles of the film's faces, which the potential and the assumed amount of hydrogen set, and the standard errors leave that out. The potential feels no long-range field, and nothing keeps a film unpolarised. So a stack's barriers are for the film's middle, between faces whose own can differ by 2 eV. An insulator that is grown on a sheet may meet it quite differently, and its screening of the sheet's gap isn't included.", "A stack has a gap if r²SCAN gives it over 0.3 eV at its one k-point. The others are averaged in, and the mean is unsound if they are the majority.", "By our own rule, a cell is partly crystallised if its cations' strongest Bragg peak is over half a perfect crystal's. Glassy ones have 0.15 to 0.4 of it, and some lie between.", "The hybrid's gaps of these glasses can miss those of real films by about 2 eV either way. Silica's is 9.9 eV against a measured 8.9 (Afanas'ev and Stesmans, 2000).", "The quick quench leaves defects in some films, such as molecules of water, or silicon with under four anions."], "this_stack": {"electron_barrier_ev": -0.273, "hole_barrier_ev": 1.994, "r2scan_gap_at_one_k_point_ev": 0.725}, "mean_of_all_stacks": {"electron_barrier_ev": 0.352, "hole_barrier_ev": 1.37, "percent_with_a_gap": 93.75}, "partly_crystallised": false, "strongest_bragg_peak_of_the_cations": 0.333, "closest_pair_across_without_hydrogen": {"atoms": "S–O", "angstrom": 2.84}, "hydrogens_on_no_anion": 0, "oxygens_with_two_or_more_hydrogens": 1, "quench_ps": 14.4, "structure_from_learned_potential": {"lattice_angstrom": [[10.97, 0.0, 0.0], [-5.485, 9.5, 0.0], [0.0, 0.0, 26.492]], "sites_fractional": [["W", 0.1627, 0.6646, 0.0644], ["S", 0.8288, 0.333, 0.0052], ["S", 0.8297, 0.332, 0.1227], ["W", 0.3285, 0.9971, 0.0643], ["S", 0.9958, 0.6643, 0.0055], ["S", 0.9961, 0.665, 0.1235], ["W", 0.1629, 0.1647, 0.0634], ["S", 0.8289, 0.8303, 0.0051], ["S", 0.8295, 0.8327, 0.1229], ["W", 0.3286, 0.4976, 0.0641], ["S", 0.9957, 0.1651, 0.0043], ["S", 0.9969, 0.1646, 0.1218], ["W", 0.4959, 0.8316, 0.0639], ["S", 0.1626, 0.4984, 0.0049], ["S", 0.1617, 0.497, 0.123], ["W", 0.4946, 0.3306, 0.0649], ["S", 0.1622, 0.9969, 0.0049], ["S", 0.162, 0.9985, 0.123], ["W", 0.6622, 0.665, 0.0645], ["S", 0.3304, 0.332, 0.005], ["S", 0.3277, 0.3307, 0.1232], ["W", 0.8295, 0.9983, 0.0634], ["S", 0.4964, 0.6647, 0.0052], ["S", 0.4951, 0.6645, 0.1227], ["W", 0.663, 0.1653, 0.064], ["S", 0.3288, 0.831, 0.0051], ["S", 0.33, 0.8316, 0.1233], ["W", 0.8297, 0.4986, 0.0646], ["S", 0.4952, 0.1644, 0.0061], ["S", 0.4961, 0.1641, 0.1233], ["W", 0.996, 0.8309, 0.0642], ["S", 0.6611, 0.4972, 0.0066], ["S", 0.6623, 0.4981, 0.1236], ["W", 0.9961, 0.3316, 0.0637], ["S", 0.6627, 0.9988, 0.0047], ["S", 0.664, 0.9996, 0.1223], ["O", 0.4464, 0.8698, 0.6012], ["O", 0.074, 0.8317, 0.7183], ["Ta", 0.5114, 0.7509, 0.2916], ["N", 0.6067, 0.5175, 0.437], ["O", 0.6103, 0.3389, 0.2347], ["Ta", 0.4761, 0.2163, 0.8202], ["O", 0.5171, 0.173, 0.6014], ["Ta", 0.4621, 0.0575, 0.7213], ["O", 0.0245, 0.6251, 0.3562], ["O", 0.9691, 0.092, 0.8714], ["Ta", 0.0142, 0.9647, 0.7168], ["O", 0.8416, 0.4614, 0.6826], ["Ta", 0.8072, 0.9739, 0.3397], ["O", 0.9851, 0.1647, 0.5893], ["O", 0.1416, 0.027, 0.4509], ["O", 0.8, 0.107, 0.7802], ["N", 0.542, 0.9232, 0.7118], ["O", 0.8777, 0.194, 0.2144], ["Ta", 0.4374, 0.9694, 0.3476], ["O", 0.6968, 0.4068, 0.3713], ["Ta", 0.2809, 0.3869, 0.3086], ["N", 0.7269, 0.214, 0.4432], ["O", 0.6334, 0.9576, 0.3189], ["O", 0.2461, 0.3111, 0.6974], ["O", 0.3985, 0.4909, 0.7568], ["Ta", 0.4298, 0.4881, 0.4635], ["O", 0.8713, 0.4881, 0.4589], ["O", 0.4394, 0.3734, 0.6265], ["Ta", 0.4913, 0.3074, 0.5628], ["Ta", 0.6484, 0.567, 0.3643], ["O", 0.1845, 0.7097, 0.4346], ["N", 0.7629, 0.573, 0.2998], ["Ta", 0.3587, 0.7781, 0.4726], ["N", 0.6872, 0.5185, 0.5915], ["O", 0.2471, 0.7103, 0.6782], ["Ta", 0.575, 0.6052, 0.5873], ["N", 0.8077, 0.2346, 0.8906], ["O", 0.6392, 0.5177, 0.7091], ["Ta", 0.4517, 0.4665, 0.6903], ["Ta", 0.7564, 0.0563, 0.7121], ["Ta", 0.6392, 0.3391, 0.4423], ["O", 0.0175, 0.3694, 0.5085], ["O", 0.5509, 0.5405, 0.8832], ["Ta", 0.382, 0.9902, 0.573], ["Ta", 0.121, 0.9577, 0.5211], ["O", 0.7977, 0.5413, 0.9068], ["O", 0.2158, 0.2081, 0.3474], ["N", 0.3622, 0.9397, 0.5052], ["O", 0.4175, 0.5658, 0.2715], ["O", 0.826, 0.9232, 0.721], ["N", 0.4551, 0.4809, 0.5353], ["Ta", 0.1391, 0.8017, 0.6516], ["N", 0.1741, 0.4326, 0.6126], ["Ta", 0.152, 0.619, 0.3045], ["Ta", 0.6825, 0.3467, 0.2994], ["O", 0.9361, 0.7353, 0.6392], ["Ta", 0.9372, 0.728, 0.3162], ["O", 0.0781, 0.7464, 0.2731], ["N", 0.6122, 0.8341, 0.2298], ["O", 0.1141, 0.1016, 0.763], ["O", 0.2615, 0.6456, 0.5289], ["O", 0.7924, 0.9819, 0.4107], ["Ta", 0.2404, 0.3069, 0.7777], ["Ta", 0.6817, 0.3744, 0.7282], ["O", 0.9408, 0.221, 0.6892], ["O", 0.912, 0.8914, 0.3135], ["O", 0.3156, 0.1516, 0.5392], ["N", 0.176, 0.4658, 0.3326], ["Ta", 0.4357, 0.7812, 0.6628], ["N", 0.9389, 0.3778, 0.8711], ["N", 0.5558, 0.2305, 0.8857], ["O", 0.1025, 0.3343, 0.8043], ["Ta", 0.8584, 0.5443, 0.6194], ["O", 0.9653, 0.9615, 0.5415], ["O", 0.5561, 0.8438, 0.4911], ["O", 0.0783, 0.0609, 0.6575], ["Ta", 0.0908, 0.256, 0.6477], ["N", 0.489, 0.9339, 0.4119], ["N", 0.4067, 0.0348, 0.7875], ["O", 0.8802, 0.4132, 0.5733], ["Ta", 0.9842, 0.299, 0.2631], ["Ta", 0.9932, 0.661, 0.4324], ["N", 0.3527, 0.785, 0.3081], ["O", 0.8419, 0.3406, 0.2963], ["N", 0.7535, 0.0924, 0.5256], ["O", 0.5468, 0.1557, 0.3198], ["O", 0.4595, 0.2008, 0.4221], ["N", 0.6354, 0.3212, 0.5155], ["O", 0.0712, 0.6312, 0.6061], ["O", 0.673, 0.1933, 0.7099], ["Ta", 0.816, 0.2879, 0.5105], ["Ta", 0.7619, 0.3789, 0.8705], ["Ta", 0.271, 0.1427, 0.4027], ["N", 0.4901, 0.6368, 0.6531], ["Ta", 0.1067, 0.5023, 0.5637], ["Ta", 0.6644, 0.0095, 0.4516], ["O", 0.7422, 0.0002, 0.6363], ["O", 0.4719, 0.4378, 0.3404], ["O", 0.319, 0.974, 0.6724], ["Ta", 0.922, 0.2005, 0.8393], ["O", 0.2984, 0.3099, 0.441], ["N", 0.3441, 0.2769, 0.8269], ["N", 0.182, 0.9054, 0.5866], ["O", 0.0749, 0.5062, 0.2473], ["O", 0.9217, 0.1533, 0.3192], ["O", 0.4797, 0.2542, 0.7217], ["O", 0.8745, 0.7123, 0.3913], ["O", 0.2802, 0.9873, 0.3644], ["O", 0.6947, 0.791, 0.5684], ["O", 0.3829, 0.6175, 0.4407], ["O", 0.6349, 0.734, 0.3438], ["O", 0.0231, 0.7731, 0.4912], ["N", 0.1648, 0.2938, 0.2508], ["Ta", 0.8152, 0.9984, 0.5731], ["N", 0.6864, 0.3697, 0.7998], ["H", 0.5993, 0.7743, 0.1986], ["H", 0.6737, 0.938, 0.2212], ["H", 0.1773, 0.2425, 0.221], ["H", 0.6199, 0.3952, 0.2052], ["H", 0.528, 0.1677, 0.9167], ["H", 0.5482, 0.6032, 0.8585], ["H", 0.7215, 0.5634, 0.9048], ["H", 0.4724, 0.4489, 0.8743]]}, "structure_after_r2scan": {"lattice_angstrom": [[10.97, 0.0, 0.0], [-5.485, 9.5, 0.0], [0.0, 0.0, 26.492]], "sites_fractional": [["W", 0.1425, 0.6544, 0.0639], ["S", 0.8091, 0.3236, 0.0041], ["S", 0.8099, 0.3223, 0.1225], ["W", 0.3086, 0.9873, 0.0638], ["S", 0.9765, 0.6546, 0.0046], ["S", 0.9762, 0.6554, 0.1232], ["W", 0.1425, 0.1544, 0.0624], ["S", 0.8088, 0.8203, 0.0039], ["S", 0.8098, 0.8227, 0.1224], ["W", 0.3086, 0.4876, 0.0633], ["S", 0.9758, 0.1552, 0.003], ["S", 0.9772, 0.1543, 0.1213], ["W", 0.476, 0.8221, 0.0636], ["S", 0.1426, 0.4886, 0.004], ["S", 0.1416, 0.4864, 0.1227], ["W", 0.4751, 0.3211, 0.064], ["S", 0.1426, 0.9868, 0.0039], ["S", 0.1421, 0.9887, 0.1225], ["W", 0.6421, 0.6551, 0.0637], ["S", 0.3103, 0.3221, 0.0038], ["S", 0.3074, 0.3203, 0.1225], ["W", 0.8098, 0.9887, 0.0626], ["S", 0.4758, 0.6554, 0.0044], ["S", 0.4745, 0.6542, 0.1226], ["W", 0.6432, 0.156, 0.0634], ["S", 0.3088, 0.821, 0.0045], ["S", 0.3094, 0.8212, 0.1232], ["W", 0.8096, 0.489, 0.0639], ["S", 0.4748, 0.1545, 0.005], ["S", 0.4759, 0.1542, 0.123], ["W", 0.976, 0.8213, 0.0634], ["S", 0.6413, 0.4876, 0.0054], ["S", 0.6423, 0.4885, 0.1232], ["W", 0.9756, 0.3213, 0.0629], ["S", 0.6423, 0.9889, 0.0038], ["S", 0.6442, 0.99, 0.1221], ["O", 0.4681, 0.8908, 0.5968], ["O", 0.0958, 0.8462, 0.7169], ["Ta", 0.5151, 0.7525, 0.2912], ["N", 0.6223, 0.5341, 0.4396], ["O", 0.6158, 0.3391, 0.2389], ["Ta", 0.4826, 0.2159, 0.8169], ["O", 0.5128, 0.1866, 0.6063], ["Ta", 0.4739, 0.0574, 0.7194], ["O", 0.0289, 0.6268, 0.3575], ["O", 0.9753, 0.0892, 0.8694], ["Ta", 0.0216, 0.9684, 0.7158], ["O", 0.8342, 0.4529, 0.6783], ["Ta", 0.8089, 0.9732, 0.339], ["O", 0.0037, 0.1761, 0.5875], ["O", 0.1434, 0.0236, 0.4491], ["O", 0.8122, 0.1067, 0.7778], ["N", 0.5552, 0.9254, 0.7097], ["O", 0.8817, 0.2068, 0.2141], ["Ta", 0.4408, 0.9708, 0.3488], ["O", 0.6857, 0.4041, 0.3734], ["Ta", 0.2813, 0.3905, 0.3121], ["N", 0.7285, 0.2128, 0.4423], ["O", 0.6317, 0.9562, 0.3202], ["O", 0.2607, 0.313, 0.6957], ["O", 0.3926, 0.5048, 0.7538], ["Ta", 0.4352, 0.4873, 0.4646], ["O", 0.8687, 0.484, 0.4604], ["O", 0.4627, 0.4022, 0.6255], ["Ta", 0.5101, 0.3234, 0.5577], ["Ta", 0.6526, 0.5702, 0.3666], ["O", 0.1843, 0.7013, 0.4361], ["N", 0.7674, 0.5744, 0.3022], ["Ta", 0.3619, 0.7884, 0.4755], ["N", 0.6984, 0.5222, 0.5829], ["O", 0.2542, 0.7072, 0.6738], ["Ta", 0.5839, 0.612, 0.5859], ["N", 0.8095, 0.2296, 0.8882], ["O", 0.6376, 0.5202, 0.7111], ["Ta", 0.4579, 0.4844, 0.6888], ["Ta", 0.7674, 0.0576, 0.7093], ["Ta", 0.6356, 0.3514, 0.4506], ["O", 0.0364, 0.3793, 0.5066], ["O", 0.5382, 0.5314, 0.8909], ["Ta", 0.3847, 0.0069, 0.5789], ["Ta", 0.1423, 0.9593, 0.5186], ["O", 0.7919, 0.5366, 0.9064], ["O", 0.2237, 0.21, 0.3468], ["N", 0.3285, 0.9286, 0.5098], ["O", 0.423, 0.5661, 0.2733], ["O", 0.8312, 0.9209, 0.7188], ["N", 0.4546, 0.4911, 0.5365], ["Ta", 0.1414, 0.7966, 0.6509], ["N", 0.1865, 0.4417, 0.6155], ["Ta", 0.1558, 0.6235, 0.3054], ["Ta", 0.6913, 0.3479, 0.3035], ["O", 0.9367, 0.7258, 0.6421], ["Ta", 0.9423, 0.7308, 0.318], ["O", 0.0837, 0.7475, 0.275], ["N", 0.6248, 0.8365, 0.2307], ["O", 0.1155, 0.1096, 0.7611], ["O", 0.2721, 0.6528, 0.5322], ["O", 0.799, 0.9851, 0.4094], ["Ta", 0.246, 0.3156, 0.7752], ["Ta", 0.6825, 0.3752, 0.7268], ["O", 0.951, 0.2297, 0.6884], ["O", 0.9175, 0.8933, 0.3141], ["O", 0.3244, 0.1511, 0.5394], ["N", 0.1714, 0.4636, 0.3347], ["Ta", 0.445, 0.7951, 0.6575], ["N", 0.9382, 0.3736, 0.8721], ["N", 0.5531, 0.2241, 0.8829], ["O", 0.1083, 0.3388, 0.805], ["Ta", 0.8617, 0.5403, 0.6155], ["O", 0.9851, 0.966, 0.5424], ["O", 0.5532, 0.8657, 0.4966], ["O", 0.0841, 0.065, 0.6572], ["Ta", 0.1006, 0.2624, 0.6472], ["N", 0.4859, 0.932, 0.4136], ["N", 0.4144, 0.034, 0.7854], ["O", 0.8939, 0.4107, 0.5725], ["Ta", 0.9907, 0.3056, 0.2633], ["Ta", 0.9958, 0.658, 0.434], ["N", 0.3562, 0.7852, 0.3091], ["O", 0.8568, 0.3526, 0.3012], ["N", 0.7839, 0.0941, 0.5193], ["O", 0.5556, 0.1563, 0.3215], ["O", 0.4638, 0.2032, 0.424], ["N", 0.6497, 0.2974, 0.5211], ["O", 0.0729, 0.6337, 0.6024], ["O", 0.682, 0.1936, 0.7108], ["Ta", 0.8302, 0.2879, 0.5069], ["Ta", 0.764, 0.3758, 0.8699], ["Ta", 0.2779, 0.1476, 0.4039], ["N", 0.507, 0.6567, 0.6507], ["Ta", 0.1169, 0.5036, 0.5634], ["Ta", 0.6723, 0.0167, 0.4507], ["O", 0.7627, 0.0099, 0.634], ["O", 0.4667, 0.4519, 0.3492], ["O", 0.3422, 0.9657, 0.6661], ["Ta", 0.9279, 0.1982, 0.838], ["O", 0.2967, 0.3103, 0.4411], ["N", 0.3534, 0.2827, 0.8215], ["N", 0.1828, 0.9138, 0.5923], ["O", 0.0837, 0.5131, 0.2475], ["O", 0.9202, 0.1517, 0.3165], ["O", 0.4861, 0.2485, 0.7195], ["O", 0.8821, 0.7159, 0.3925], ["O", 0.2843, 0.9896, 0.3641], ["O", 0.707, 0.7969, 0.5653], ["O", 0.393, 0.6246, 0.4471], ["O", 0.6428, 0.7388, 0.3424], ["O", 0.0263, 0.7705, 0.492], ["N", 0.1713, 0.3006, 0.2522], ["Ta", 0.8386, 0.0033, 0.5703], ["N", 0.6898, 0.3691, 0.7986], ["H", 0.6256, 0.7768, 0.2015], ["H", 0.6734, 0.9397, 0.2206], ["H", 0.1863, 0.2487, 0.2232], ["H", 0.6243, 0.403, 0.2122], ["H", 0.5282, 0.1563, 0.9123], ["H", 0.5332, 0.6051, 0.8729], ["H", 0.712, 0.5532, 0.9067], ["H", 0.4644, 0.4442, 0.876]]}, "definitions": "The barrier for holes is the channel's valence edge less the insulator's, and that for electrons is the insulator's conduction edge less the channel's. By our own rule, the glass's valence edge passes over one filled level for every 20 anions, which in oxides usually puts it 0.2 to 0.7 eV under the highest, and with nitrogen can put it further. Its conduction edge passes over up to as many empty levels that are spread over fewer than ten atoms.", "run_times": ["r²SCAN and HSE06 on the channel in our DFT code, 2 runs (3 to 12 atoms): 22 to 28 s each on 16 vCPUs (AMD EPYC, Intel Xeon).", "melt, quench and vibrations of the glass with PET-MAD, 6 runs (98 atoms): 1,614 to 2,679 s each on 4 vCPUs (AMD EPYC).", "r²SCAN relaxation of the glass in our DFT code, 6 runs (98 atoms): 198 to 735 s each on 16 vCPUs (AMD EPYC, Intel Xeon).", "levels of the glass in our DFT code, once with HSE06 and twice with dielectric-dependent PBE0, 6 runs (98 atoms): 195 to 745 s each on 16 vCPUs (AMD EPYC, Intel Xeon).", "melt and quench of the film with PET-MAD, 16 runs (123 atoms): 758 to 1,588 s each on 4 vCPUs (AMD EPYC, Intel Xeon).", "relaxation of the sheet on the film with PET-MAD and D3, 16 runs (159 atoms): 394 to 850 s each on 4 vCPUs (AMD EPYC).", "r²SCAN+rVV10 relaxation of the stack in our DFT code, 16 runs (159 atoms): 65 to 142 s each on 16 vCPUs (AMD EPYC, Intel Xeon)."]}